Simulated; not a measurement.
{"formula": "Sc4Ti3O12", "space_group": "P-1", "property": "relaxed structure and formation energy", "method": {"name": "r²SCAN", "program": "dft", "known_error": "On oxides and halides in our tests, it missed measured formation enthalpies by 0.07 eV per atom and volumes by 1% on average. Its competing phases and elements may have used any of our builds. Put on one zero, their energies agreed within 0.13 meV per atom in nine of ten, but about one magnetic run in fifty ended in another state."}, "notes": ["A learned potential took the relaxation's first steps, and DFT finished it. No distortion of lower symmetry was looked for, except any that an order of spins or orbitals brings, so the crystal may be unstable against one.", "The hull is built from a list of measured and predicted phases of these elements, in the same method. Most of those were relaxed by a learned potential and then loosely by DFT, which in a few left the potential's cell as it was.", "In our tests the cohesive energies of 22 transition metals missed by 0.4 eV per atom on average, and a compound carries its elements' errors in proportion.", "A label such as Sc1 counts that element's sites, in the structure's order.", "The formation energy is relative to hcp Sc (ferromagnetic in r²SCAN, unlike the real metal; the moments lower that metal by about 40 meV per Sc atom), ω-Ti (lower in r²SCAN than its usual form) and O₂ molecules.", "The relaxed crystal is itself among the listed phases, one from the Materials Project.", "In a wide-gap oxide of Ti, V, Nb, Ta, Mo or W, the gap in r²SCAN is typically 0 to 15% below the measured edge of absorption, by our tests."], "structure": {"cell": {"a": 5.874, "b": 6.027, "c": 12.067, "alpha": 99.55, "beta": 99.97, "gamma": 98.63}, "sites": [["Sc", "2i", 0.1133, 0.1363, 0.407], ["Sc", "2i", 0.1988, 0.3867, 0.683], ["Sc", "2i", 0.198, 0.3831, 0.1837], ["Sc", "2i", 0.3672, 0.6934, 0.9474], ["Ti", "2i", 0.1043, 0.1551, 0.9134], ["Ti", "2i", 0.3445, 0.6606, 0.4441], ["Ti", "2i", 0.492, 0.9877, 0.7395], ["O", "2i", 0.0694, 0.8259, 0.9634], ["O", "2i", 0.0828, 0.4086, 0.8403], ["O", "2i", 0.0824, 0.4205, 0.3406], ["O", "2i", 0.096, 0.8165, 0.4595], ["O", "2i", 0.1727, 0.0262, 0.2018], ["O", "2i", 0.1929, 0.0469, 0.6945], ["O", "2i", 0.3149, 0.4255, 0.0393], ["O", "2i", 0.3227, 0.4254, 0.5363], ["O", "2i", 0.4122, 0.0883, 0.9048], ["O", "2i", 0.4119, 0.6924, 0.2939], ["O", "2i", 0.4292, 0.6889, 0.7777], ["O", "2i", 0.4713, 0.1255, 0.4103]], "relaxed_in": "r²SCAN", "before_relaxation": {"source": "a calculated one from the Materials Project", "space_group": "P-1", "cell": {"a": 5.923, "b": 6.089, "c": 12.159, "alpha": 99.42, "beta": 99.73, "gamma": 98.61}, "sites": [["Sc", "2i", 0.1149, 0.1368, 0.4068], ["Sc", "2i", 0.1946, 0.3856, 0.6824], ["Sc", "2i", 0.2014, 0.3841, 0.1839], ["Sc", "2i", 0.365, 0.691, 0.9479], ["Ti", "2i", 0.1038, 0.1529, 0.9125], ["Ti", "2i", 0.3459, 0.6608, 0.4439], ["Ti", "2i", 0.4893, 0.9853, 0.7398], ["O", "2i", 0.0692, 0.826, 0.9635], ["O", "2i", 0.0783, 0.4076, 0.8405], ["O", "2i", 0.0839, 0.4214, 0.3407], ["O", "2i", 0.0967, 0.8171, 0.4602], ["O", "2i", 0.1767, 0.0292, 0.2018], ["O", "2i", 0.1891, 0.047, 0.6962], ["O", "2i", 0.315, 0.4239, 0.0386], ["O", "2i", 0.3214, 0.4246, 0.5358], ["O", "2i", 0.4132, 0.0895, 0.9047], ["O", "2i", 0.4155, 0.6929, 0.2947], ["O", "2i", 0.4246, 0.6865, 0.7775], ["O", "2i", 0.4724, 0.1259, 0.4103]]}}, "values": {"formation_energy_eV_per_atom": -3.599, "energy_above_hull_meV_per_atom": 11, "cohesive_energy_eV_per_atom": 6.98, "band_gap_eV": 3.28, "gap_is_direct": true, "least_direct_gap_eV": 3.28, "density_g_per_cm3": 4.2, "volume_Å3_per_atom": 10.73, "magnetic_order": "none", "dimensions_of_bonding": 3, "is_polar": false, "nearest_neighbours_Å": {"Ti–O": 1.85, "Sc–O": 2.02}, "neighbours": {"Sc1": "7 O (6 at 2.03 to 2.20 and 1 at 2.55 Å)", "Sc2, Sc3 and Sc4": "7 O at 2.02 to 2.50 Å", "Ti1 and Ti2": "6 O at 1.87 to 2.16 Å [more O from 2.77 Å]", "Ti3": "6 O at 1.85 to 2.14 Å [TiO₆ octahedron, uneven bonds, angles 81 to 103°]", "O1, O8 and O10": "2 Ti at 1.94 to 2.16 Å and 2 Sc at 2.05 to 2.38 Å", "O2, O3, O4 and O11": "1 Ti at 1.87 to 2.02 Å and 3 Sc at 2.03 to 2.28 Å", "O5 and O9": "2 Ti at 1.93 to 2.14 Å and 2 Sc (1 at 2.12 to 2.18 and 1 at 2.50 to 2.55 Å)", "O6": "1 Ti at 1.85 Å and 2 Sc at 2.04 and 2.07 Å", "O7": "3 Sc (1 at 2.02, 1 at 2.09 and 1 at 2.12 Å) and 1 Ti at 2.10 Å", "O12": "2 Ti at 1.88 and 2.02 Å and 1 Sc at 2.11 Å"}, "shortest_distances_of_other_pairs_Å": {"Ti–Ti": 3.16, "Sc–Ti": 3.17, "Sc–Sc": 3.28}, "lowest_mixture_of_other_formulas": [{"formula": "Sc2TiO5", "space_group": "Cmc2_1", "share_of_atoms": 0.842, "formation_energy_eV_per_atom": -3.663, "structure_is_from": "the Materials Project"}, {"formula": "TiO2", "space_group": "I4_1/amd", "share_of_atoms": 0.158, "formation_energy_eV_per_atom": -3.326, "structure_is_from": "the Materials Project"}], "energy_above_that_mixture_meV_per_atom": 11}, "notes_on_the_results": {"notes": ["Through its 7 O, Sc1 shares edges with 4 Sc and 3 Ti, and corners with 1 Sc and 4 Ti. Through its 7 O, Sc2 shares edges with 5 Sc and 3 Ti, and corners with 1 Sc and 3 Ti. Through their 7 O, Sc3 and Sc4 each share edges with 5 Sc and 4 Ti, and corners with 1 Sc and 2 Ti. Through its 6 O, Ti1 shares edges with 5 Sc and 1 Ti, and corners with 4 Sc and 2 Ti (Ti–O–Ti 119 to 139°). Through its 6 O, Ti2 shares edges with 5 Sc and 1 Ti, and corners with 3 Sc and 2 Ti (Ti–O–Ti 120 to 139°). Through its 6 O, Ti3 shares edges with 4 Sc, and corners with 4 Sc and 4 Ti (Ti–O–Ti 119 to 139°).", "The TiO₂ in the mixture lies 14 meV per atom below its usual form, which is in space group P4_2/mnm (COD 9001681).", "Another structure of this formula, one from the Materials Project in space group P1, lies 5 meV per atom above the crystal, which counts as a tie, and has nearly the same volume.", "No moments survive from a start with parallel spins.", "The band gap is direct, at Γ. The valence bands are as high at a point near k = (0.32, −0.48, 0.38), to within 0.01 eV. Here k is in the reciprocal axes of the conventional cell."]}, "run_times": {"relaxation_and_ground_state": ["The learned potential PET-MAD, first guess at the structure, which DFT may not use (38 atoms): 18 s on 4 vCPUs (AMD EPYC).", "r²SCAN single point (38 atoms, 24 k-points, spin-polarised): 45 s on 4 vCPUs (Intel Xeon 6975P-C).", "r²SCAN single point (38 atoms, 108 k-points): 24 s on 16 vCPUs (AMD EPYC).", "r²SCAN relaxation (38 atoms, 24 k-points, 7 steps): 37 s on 4 vCPUs (AMD EPYC 9R45).", "r²SCAN single point with band energies, 2 runs (38 atoms, 24 k-points): 65 s (bands at 130 k-points) and 82 s (bands at 23 k-points) on 4 vCPUs (AMD EPYC).", "r²SCAN single point with band energies (38 atoms, 24 k-points, bands at 15 k-points): 11 s on 16 vCPUs (AMD EPYC).", "Together these used 26 vCPU-minutes."]}}